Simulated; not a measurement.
{"material": "amorphous Si₅₉P₂₁Al₂₀ oxide", "family": "silicate glasses and oxynitrides", "design": {"base": "Si", "second": "Al", "second_percent": 20, "third": "P", "third_percent": 21, "fourth": null, "fourth_percent": 0, "nitrogen": 0}, "nominal_atomic_percent": {"Al": 6.66, "O": 66.72, "P": 6.99, "Si": 19.63}, "method": "One cell of this glass, which learned potentials quenched from the melt and DFT then relaxed. One cell's values scatter about the glass's. Springs kept the hot anions from pairing. So fast a quench leaves more disorder than a real glass has, and the composition may really crystallise or unmix. VASP then calculated the cells in r²SCAN+rVV10 at one k-point, without spin. A cell counts as relaxed if no force is over 0.15 eV/Å. A learned potential proposes how the ions follow a strain or a field, and directions in which it slides are pinned. That can leave one cell's modulus a fifth too high. The moduli are Voigt's averages, an upper bound. Neighbours are counted within 1.32 times the cation's usual distance to its three nearest anions, and their means are over the cations. The mean bond length averages each kind of bond's median. The formation energy is from the elements' crystals and molecules, whose runs had their own cutoff and k-meshes, with no correction. The electrons' responses are plain r²SCAN's. The spectrum is of independent electrons on a finer mesh, with the empty bands raised by HSE06's shift. Tauc's line is fitted where α is 30,000 to 200,000 per cm, and no gap is given where it ends well below the cells' lowest transitions. The index is at 633 nm, from ε∞ in a finite field, with that spectrum's dispersion.", "check_against_measurements": {"summary": "Against measurements on dense films and bulk glasses of oxides and oxynitrides, this method's mean error, and its root-mean-square error in a change, were: density 1% low and 5% (45 cases); Young's modulus 18% low and 21% (29 cases); index 1% high and 3% (34 cases); dielectric constant κ 3% low and 37% (76 cases); Tauc gap 13% low and 23% (31 cases, and 1 with no value). Over amorphous materials of all sorts, they were 1% high and 2% for 50 bond lengths, and 1% high and 13% for 53 coordination numbers. No formation energy or thermal conductivity was compared.", "properties": {"density": {"bar": "met", "least_change_taken_as_resolved": "12%"}, "Young's modulus": {"bar": "missed, with an error in a change of 21% (23% among films), against a bar of 11% and 64% for predicting no change", "least_change_taken_as_resolved": "26%"}, "refractive index": {"bar": "missed, with an error in a change of 4.1% among films, against a bar of 3.5% and 19% for predicting no change", "least_change_taken_as_resolved": "7%"}, "dielectric constant κ": {"bar": "missed, with an error in a change of 37% (45% among films), against a bar of 15% and 90% for predicting no change", "least_change_taken_as_resolved": "45%"}, "Tauc gap": {"bar": "missed, with an error in a change of 23%, against a bar of 9% and 39% for predicting no change", "least_change_taken_as_resolved": "26%"}, "mean bond length": {"bar": "missed, with an error in a change of 2.7% among films, against a bar of 2% and 22% for predicting no change", "least_change_taken_as_resolved": "4%"}, "mean coordination number": {"bar": "missed, with an error in a change of 13% (15% among films), against a bar of 10% and 69% for predicting no change", "least_change_taken_as_resolved": "17%"}}}, "atoms_in_the_cell": {"Al": 7, "O": 68, "P": 7, "Si": 20}, "density_g_per_cm3": 2.243, "youngs_modulus_gpa": 62.287, "mean_coordination": 4.029, "mean_bond_length_angstrom": 1.629, "formation_energy_ev_per_atom": -2.858, "static_dielectric_constant": 3.984, "refractive_index": 1.471, "tauc_gap_ev": 7.126, "bulk_modulus_gpa": 31.998, "shear_modulus_gpa": 26.493, "electronic_dielectric_constant": 2.139, "hse06_gap_between_levels_at_gamma_ev": 5.067, "failures": [], "structure_from_the_learned_potential": {"cubic_cell_side_angstrom": 11.53, "positions_angstrom": {"Al": [[3.209, 4.148, 0.963], [8.629, 5.813, 2.63], [10.121, 1.068, 10.527], [1.984, 9.154, 10.597], [2.024, 9.351, 5.875], [9.126, 1.056, 1.471], [6.25, 8.691, 4.838]], "O": [[1.131, 8.285, 6.867], [0.138, 6.289, 8.077], [4.063, 8.072, 2.343], [7.165, 5.754, 1.583], [7.305, 6.247, 10.52], [10.316, 9.21, 0.787], [6.309, 5.267, 6.079], [3.159, 10.1, 6.976], [8.195, 3.147, 8.337], [5.326, 7.759, 8.743], [4.176, 4.831, 4.841], [4.657, 5.278, 9.121], [7.052, 0.825, 8.948], [6.991, 0.664, 4.604], [10.598, 0.092, 0.678], [5.712, 3.049, 9.217], [10.735, 4.015, 0.9], [8.793, 4.646, 6.238], [1.203, 11.271, 8.412], [8.765, 11.199, 7.299], [3.121, 10.099, 9.688], [10.693, 1.262, 8.727], [9.427, 11.334, 4.768], [2.694, 6.962, 8.646], [9.31, 2.059, 6.212], [1.331, 10.596, 4.868], [1.627, 1.004, 2.962], [4.899, 9.617, 4.075], [2.834, 10.196, 2.754], [7.853, 6.095, 4.183], [3.662, 3.179, 6.855], [9.23, 11.1, 9.917], [0.059, 2.055, 10.861], [9.611, 4.52, 3.167], [10.666, 3.863, 7.726], [6.471, 8.582, 6.541], [4.229, 6.405, 6.73], [1.342, 2.094, 7.679], [8.225, 11.413, 2.366], [3.571, 0.832, 8.25], [9.639, 6.93, 1.739], [1.778, 3.906, 0.14], [8.815, 1.743, 11.466], [3.423, 5.878, 1.399], [5.354, 7.069, 4.586], [9.462, 7.55, 10.552], [1.035, 10.146, 0.169], [2.882, 8.015, 0.133], [0.014, 4.642, 10.086], [7.945, 7.462, 8.453], [6.388, 2.149, 6.761], [7.539, 9.58, 4.15], [9.3, 5.56, 9.104], [0.207, 10.333, 2.5], [0.573, 3.469, 3.014], [2.772, 8.381, 4.518], [7.083, 9.825, 8.848], [4.549, 3.975, 11.259], [9.981, 2.011, 2.601], [7.225, 3.384, 4.539], [3.173, 3.127, 2.34], [2.331, 2.82, 4.738], [11.286, 0.464, 6.517], [5.234, 7.233, 0.333], [4.901, 2.252, 4.69], [0.835, 8.38, 9.577], [7.653, 8.234, 0.657], [3.215, 3.212, 9.309]], "P": [[3.836, 7.264, 1.012], [3.624, 9.084, 3.481], [11.327, 10.345, 1.006], [0.333, 0.899, 7.885], [4.543, 3.872, 9.761], [8.51, 6.722, 9.668], [5.044, 5.928, 5.511]], "Si": [[8.031, 11.093, 3.914], [1.465, 10.999, 3.352], [9.64, 0.467, 6.202], [1.899, 2.603, 3.175], [10.57, 3.481, 2.428], [4.215, 6.665, 8.347], [8.107, 11.109, 8.809], [6.854, 2.255, 8.299], [0.268, 3.566, 11.292], [6.821, 6.836, 0.502], [6.654, 8.488, 8.095], [2.859, 10.879, 8.327], [9.278, 7.996, 0.648], [10.877, 5.084, 8.75], [9.255, 3.386, 7.122], [3.775, 3.244, 5.234], [6.458, 2.071, 5.127], [1.165, 7.529, 8.267], [2.944, 2.281, 7.975], [7.665, 4.839, 5.126]]}}, "structure_relaxed_by_dft": {"cubic_cell_side_angstrom": 11.502, "positions_angstrom": {"Al": [[3.226, 4.133, 0.973], [8.59, 5.799, 2.618], [10.091, 1.062, 10.489], [1.973, 9.145, 10.581], [2.03, 9.327, 5.866], [9.086, 1.067, 1.441], [6.239, 8.663, 4.812]], "O": [[1.125, 8.278, 6.858], [0.122, 6.283, 8.065], [4.032, 8.04, 2.334], [7.114, 5.748, 1.597], [7.284, 6.235, 10.498], [10.285, 9.194, 0.812], [6.287, 5.259, 6.071], [3.178, 10.062, 6.962], [8.181, 3.135, 8.32], [5.308, 7.744, 8.724], [4.162, 4.824, 4.823], [4.642, 5.263, 9.101], [7.041, 0.812, 8.943], [6.985, 0.659, 4.584], [10.558, 0.098, 0.681], [5.698, 3.044, 9.195], [10.727, 3.998, 0.9], [8.778, 4.651, 6.231], [1.21, 11.244, 8.372], [8.745, 11.176, 7.273], [3.116, 10.087, 9.68], [10.672, 1.255, 8.696], [9.417, 11.302, 4.738], [2.674, 6.942, 8.641], [9.287, 2.058, 6.187], [1.346, 10.575, 4.861], [1.637, 1.002, 2.94], [4.895, 9.592, 4.041], [2.817, 10.155, 2.734], [7.829, 6.098, 4.175], [3.665, 3.193, 6.847], [9.236, 11.05, 9.892], [0.067, 2.031, 10.826], [9.586, 4.519, 3.164], [10.652, 3.848, 7.715], [6.448, 8.554, 6.513], [4.211, 6.395, 6.712], [1.344, 2.094, 7.66], [8.203, 11.379, 2.335], [3.576, 0.837, 8.223], [9.601, 6.895, 1.703], [1.797, 3.85, 0.161], [8.789, 1.76, 11.411], [3.389, 5.865, 1.379], [5.334, 7.053, 4.568], [9.417, 7.562, 10.507], [1.018, 10.132, 0.175], [2.859, 8.002, 0.131], [0.055, 4.628, 10.066], [7.919, 7.413, 8.414], [6.374, 2.128, 6.751], [7.533, 9.543, 4.123], [9.285, 5.531, 9.122], [0.195, 10.322, 2.499], [0.565, 3.454, 3.028], [2.773, 8.36, 4.512], [7.084, 9.783, 8.83], [4.554, 3.969, 11.24], [9.938, 2.007, 2.591], [7.211, 3.38, 4.54], [3.185, 3.132, 2.367], [2.314, 2.803, 4.75], [11.268, 0.472, 6.49], [5.2, 7.212, 0.322], [4.888, 2.245, 4.68], [0.814, 8.376, 9.568], [7.618, 8.227, 0.654], [3.209, 3.205, 9.3]], "P": [[3.808, 7.247, 1.001], [3.616, 9.056, 3.468], [11.288, 10.333, 1.009], [0.339, 0.899, 7.858], [4.537, 3.866, 9.744], [8.483, 6.7, 9.638], [5.024, 5.919, 5.499]], "Si": [[8.017, 11.059, 3.885], [1.464, 10.975, 3.343], [9.622, 0.465, 6.172], [1.9, 2.599, 3.18], [10.542, 3.472, 2.43], [4.194, 6.651, 8.329], [8.1, 11.071, 8.791], [6.84, 2.242, 8.289], [0.289, 3.539, 11.266], [6.786, 6.823, 0.501], [6.637, 8.457, 8.068], [2.87, 10.854, 8.308], [9.245, 7.99, 0.634], [10.86, 5.067, 8.743], [9.239, 3.382, 7.104], [3.764, 3.242, 5.223], [6.443, 2.06, 5.118], [1.149, 7.522, 8.259], [2.945, 2.286, 7.959], [7.647, 4.839, 5.12]]}}, "run_times": ["melt and quench on the learned potential PET-MAD-S 1.6 (with VASP's single points, to correct its pressure), 6 runs (102 to 103 atoms): 6,797 to 8,279 s each on 4 vCPUs (AMD EPYC).", "r²SCAN+rVV10 relaxation in VASP, 6 runs (102 to 103 atoms): 460 to 2,271 s each on 16 vCPUs (AMD EPYC).", "r²SCAN response to a field in VASP, 4 runs (102 atoms): 757 to 1,692 s each on 16 vCPUs (AMD EPYC, Intel Xeon).", "r²SCAN response to a field in VASP (again, by damped steps, as the Born charges had missed their sum rule), 3 runs (102 atoms): 1,969 to 2,208 s each on 16 vCPUs (AMD EPYC).", "r²SCAN+rVV10 force constants in VASP, 4 runs (102 atoms): 463 to 754 s each on 16 vCPUs (AMD EPYC, Intel Xeon).", "r²SCAN+rVV10 elastic constants in VASP, 5 runs (102 to 103 atoms): 759 to 1,097 s each on 16 vCPUs (AMD EPYC, Intel Xeon).", "HSE06 levels in VASP, 4 runs (102 atoms): 122 to 173 s each on 16 vCPUs (AMD EPYC).", "r²SCAN optical spectrum in VASP, 4 runs (102 atoms): 389 to 871 s each on 16 vCPUs (AMD EPYC, Intel Xeon).", "r²SCAN response to a field in VASP (again, by damped steps, as the Born charges had missed their sum rule), with no result: 2,477 s on 16 vCPUs (AMD EPYC).", "r²SCAN+rVV10 elastic constants in VASP, with no result: 684 s on 16 vCPUs (Intel Xeon)."]}